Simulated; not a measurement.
{"formula": "CuP10", "space_group": "P-1", "property": "refractive index and optical absorption", "method": {"name": "r²SCAN+rVV10 by independent particles, moved to HSE06's gap, without excitons, local fields, phonons or spin–orbit coupling", "program": "dft", "known_error": "In our tests on 54 crystals with direct gaps over 1.2 eV, it missed the refractive index measured below the gap by 3% on average, while Abbe numbers were about a quarter too high, and absorption near the edge was often only half the measured."}, "notes": ["Local fields would lower the index and the absorption most for light polarised perpendicular to its layers. In our tests on four layered semiconductors, that index less the one within the layers was 0.2 to 0.6 too high, so a large birefringence may be half the real one, and a small one many times too small or of the wrong sign.", "The onsets share the error of HSE06's gap. In our tests on 80 compounds of Cu or Ag, HSE06 missed the measured gap by 0.35 eV on average, and was usually too narrow.", "Coordinates of k are in the reciprocal axes of the conventional cell.", "The remaining notes are on the crystal's structure and ground state.", "The gap in r²SCAN+rVV10 is typically 20 to 30% too narrow, by our tests."], "caution": "Some of these results are doubtful; see the notes after them.", "structure": {"cell": {"a": 7.114, "b": 11.495, "c": 11.83, "alpha": 68.08, "beta": 83.5, "gamma": 84.02}, "sites": [["Cu", "2i", 0.2294, 0.1176, 0.468], ["Cu", "2i", 0.2262, 0.823, 0.7524], ["P", "2i", 0.0542, 0.3203, 0.9201], ["P", "2i", 0.0547, 0.5482, 0.6916], ["P", "2i", 0.0619, 0.8305, 0.462], ["P", "2i", 0.0672, 0.1018, 0.2005], ["P", "2i", 0.1626, 0.8968, 0.2638], ["P", "2i", 0.1672, 0.6307, 0.5004], ["P", "2i", 0.1725, 0.1276, 0.0086], ["P", "2i", 0.1848, 0.355, 0.7338], ["P", "2i", 0.2258, 0.4393, 0.9776], ["P", "2i", 0.2491, 0.2044, 0.259], ["P", "2i", 0.2504, 0.9054, 0.5453], ["P", "2i", 0.239, 0.6117, 0.795], ["P", "2i", 0.4796, 0.4271, 0.2918], ["P", "2i", 0.4892, 0.6497, 0.0567], ["P", "2i", 0.4766, 0.9063, 0.2677], ["P", "2i", 0.4881, 0.1594, 0.5327], ["P", "2i", 0.4794, 0.6381, 0.5127], ["P", "2i", 0.4849, 0.1471, 0.0131], ["P", "2i", 0.4925, 0.8862, 0.7923], ["P", "2i", 0.5002, 0.6278, 0.2487]], "relaxed_in": "r²SCAN+rVV10", "starting_structure": "a calculated one from the Materials Project"}, "values": {"refractive_index_at_long_wavelengths": 3.14, "electronic_permittivity": 9.86, "refractive_index_at_589_nm": 3.66, "refractive_index_at_589_nm_by_polarisation": {"at 13° from a": 3.26, "at 37° from b": 3.7, "at 54° from c": 3.97}, "birefringence_at_long_wavelengths": 0.387, "birefringence_at_589_nm": 0.706, "abbe_number": null, "onset_of_direct_absorption_at_1_per_μm_eV": 2.01, "onset_above_band_gap_eV": 0.34, "onset_of_direct_absorption_at_10_per_μm_eV": 2.52, "direct_absorption_at_589_nm_per_μm": 1.6, "efficiency_of_an_ideal_solar_cell_0.5_μm_thick_by_direct_absorption_percent": 20.3}, "ground_state": {"method": "r²SCAN+rVV10", "program": "dft", "energy_above_hull_meV_per_atom": 0, "magnetic_order": "none"}, "notes_on_the_results": {"notes": ["Every transition is moved up by 0.52 eV, which makes the least direct gap 1.72 eV, as in HSE06. The band gap in HSE06 is 1.67 eV, and without phonons nothing is absorbed between the two.", "The transition across r²SCAN+rVV10's least direct gap, at a point near k = (0.33, 0.25, −0.31), is weak: its Kane energy 2|p|²/m is 0.03 eV, as a mean over polarisations. The first transition at that point whose mean Kane energy is 1 eV or more lies 1.08 eV higher.", "Some polarisation reaches 1 per μm at 1.89 eV, and at 2.31 eV all of them do, a spread of 0.42 eV. The first polarisation lies at 29° from b and the last at 13° from a, 74° apart.", "Up to 9 eV, the mean ε₂, smoothed, has a peak of 15 at 5.6 eV.", "Light of 589 nm lies above the direct gap, so the index there is the real part of a complex one, which we haven't tested and which can change fast with the wavelength. The mean index rises by 0.5118 from 656 to 486 nm, for an Abbe number of 5.2, which doesn't count, since the crystal absorbs at or near those wavelengths.", "Sunlight (AM1.5G) offers 23.4 mA/cm² above the band gap of 1.67 eV, of which a film 500 nm thick on a mirror, with no reflection at its front, absorbs 16.2 by direct transitions. With only the radiative loss of a perfect absorber with that gap, a film's efficiency would be 20.3%."]}, "run_times": {"this_property": ["HSE06 single point with band energies (44 atoms, 8 k-points, bands at 5 k-points): 48 s on 32 vCPUs (AMD EPYC).", "r²SCAN+rVV10 single point with independent-particle optics, 2 runs (44 atoms, 24 k-points): 57 s (1 k-point for the optics, 61 empty bands) and 21 min (170 empty bands) on 16 vCPUs (AMD EPYC).", "Together these used 6.3 vCPU-hours."]}}